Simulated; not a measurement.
{"formula": "NaCuCoO4", "space_group": "P2/m", "property": "orbital make-up of the electronic states", "method": {"name": "r²SCAN+U (U = 2.3 eV on Co), with Löwdin's projections of the states", "program": "our DFT code", "known_error": "In our tests on eleven compounds of Cr to Ni, VASP's U, which acts on other orbitals than our DFT code's, gave the d states 1 to 9 points more of the valence edge, in one made the lowest empty state another band's, and moved the d states' centre up by up to 0.4 eV and the anion's p down by up to 0.6 in the five where those were compared, while another choice of orbitals often changes a share by 10 to 60% of itself."}, "notes": ["Our DFT code projects the states on free atoms' orbitals, made orthogonal by Löwdin's method, and our own script averages over energy, so counts and shares are approximate.", "A shell's centre is the mean energy of the middle 80% of its filled states, over all its element's atoms, and its marks are the means around their 10% and 90% points. Its count includes its share of the bonds, so a formally empty shell has one too.", "What a shell has below the lowest energy that is counted, as in the 2s bands of N, O and F, is left out, so its count can be short.", "Energies are from the Fermi level, and states are counted down to −12 eV. A shell may have gaps between its marks, so its centre is a mean and needn't be a level. Weight in a distant band can pull a mark far out, and the centre too.", "The U lowers the filled states of the shell that it acts on and raises the empty ones, so these figures depend on its size.", "Densities of states are of both spins, and are converged to about 5%, except beside narrow peaks and in dips. Those at the Fermi level are averaged over about 0.1 eV, so beside a steep edge they take in its tail.", "The rest of the states lies in shells that aren't named, such as most elements' outer s, or in no orbital, as between the atoms. Most metals' empty p shells aren't projected on, so their neighbours' counts and shares take in part of that weight.", "The remaining notes are on the crystal's structure and ground state.", "r²SCAN binds monovalent Cu in oxides too weakly against divalent Cu and the metal, by about 0.1 eV for each Cu atom in our test against measurement. So it makes Cu₂O unstable against CuO and Cu, though the real one is stable.", "r²SCAN+U can choose the wrong magnetic order, or give one to a crystal that really has none."], "caution": "The crystal's structure or ground state is in some doubt; see the notes after the results.", "structure": {"cell": {"a": 4.853, "b": 2.862, "c": 5.709, "beta": 108.15}, "sites": [["Na", "1a", 0, 0, 0], ["Cu", "1f", 0, 0.5, 0.5], ["Co", "1g", 0.5, 0, 0.5], ["O", "2m", 0.2349, 0, 0.6803], ["O", "2n", 0.2727, 0.5, 0.3159]], "relaxed_in": "r²SCAN+U (U = 2.3 eV on Co)", "starting_structure": "a calculated one, made by putting other elements into a structure from the Materials Project or the Crystallography Open Database and relaxing it with the learned potential PET-OMat"}, "values": {"filled_shells": {"Cu 3d": {"electrons_per_atom": 8.8, "centre_eV": -4.37, "lower_mark_eV": -6.2, "upper_mark_eV": -2.1}, "Co 3d": {"electrons_per_atom": 7.1, "centre_eV": -2.45, "lower_mark_eV": -5.4, "upper_mark_eV": -0.8}, "O 2p": {"electrons_per_atom": 4.9, "centre_eV": -3.5, "lower_mark_eV": -6.1, "upper_mark_eV": -1.1}}, "states_at_the_fermi_level_per_eV_per_atom": 0.41, "mean_states_per_eV_per_atom_in_ranges_from_the_fermi_level": {"−1.5 to 0 eV": 0.63, "−0.3 to 0 eV": 0.35, "0 to 0.3 eV": 0.37, "0 to 1.5 eV": 0.29}, "shares_at_the_fermi_level_percent": {"O 2p": 67, "Cu 3d": 23, "Co 3d": 8, "the rest": 2}, "states_at_the_fermi_level_per_eV_per_atom_of_its_element": {"Cu 3d": 0.67, "Co 3d": 0.22, "O 2p": 0.48}}, "ground_state": {"method": "r²SCAN+U", "program": "our DFT code", "energy_above_hull_meV_per_atom": 70, "magnetic_order": "ferromagnetic"}, "notes_on_the_results": {"notes": ["Within 1.5 eV of the Fermi level the density of states, per eV and atom and averaged over about 0.1 eV, is highest (0.99) at −1.35 eV. Within 1.5 eV of the Fermi level it is lowest (0.014) at the upper end of that range.", "The remaining notes are on the crystal's structure and ground state.", "One compound that might be among its lowest competing phases, Cu₅Co₁₉O₃₂ (structure by analogy, space group R3m, with 56 atoms in its primitive cell), went uncalculated, so the energy above the hull may be too low.", "The crystal comes out as a metal with its U, which suits insulators: a U favours moments, and an order of charges or orbitals that would open a gap can be missed."]}, "run_times": {"this_property": ["Our DFT code, r²SCAN+U single point with density of states (7 atoms, 672 k-points, 3,864-point k-mesh for the density of states, spin-polarised): 81 s on 16 vCPUs (Intel Xeon)."]}}